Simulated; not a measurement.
{"formula": "Sc2Te5O13", "space_group": "P-1", "property": "orbital make-up of the electronic states", "method": {"name": "r²SCAN+rVV10, with Löwdin's projections of the states", "program": "our DFT code", "known_error": "In our tests on 61 crystals, our DFT code and VASP agreed within 0.05 eV on a centre and 1 point on a share nine times in ten, but another choice of orbitals often changes a share by 10 to 60% of itself, and typically moves a centre by 0.1 eV, or by 0.3 for an early metal's d and 0.7 for a metal's p."}, "notes": ["Our DFT code projects the states on free atoms' orbitals, made orthogonal by Löwdin's method, and our own script averages over energy, so counts and shares are approximate.", "A shell's centre is the mean energy of the middle 80% of its filled states, over all its element's atoms, and its marks are the means around their 10% and 90% points. Its count includes its share of the bonds, so a formally empty shell has one too.", "What a shell has below the lowest energy that is counted, as in the 2s bands of N, O and F, is left out, so its count can be short.", "Energies are from the valence-band top, and states are counted down to −12 eV, or −17 for Te 5s. A shell may have gaps between its marks, so its centre is a mean and needn't be a level. Weight in a distant band can pull a mark far out, and the centre too.", "The shares of the highest filled and the lowest empty state are means over any states that are degenerate with them. Those within 0.3 eV can differ, since a flatter band nearby can outweigh that state.", "The rest of the states lies in shells that aren't named, such as most elements' outer s, or in no orbital, as between the atoms. Most metals' empty p shells aren't projected on, so their neighbours' counts and shares take in part of that weight.", "The d shell of Sc is wide enough to take in part of the neighbours' states, so its weight in the filled states can be too high.", "These states are calculated without spin–orbit coupling, which would split Te 5p.", "The remaining notes are on the crystal's structure and ground state.", "The gap in r²SCAN+rVV10 is typically 20 to 30% too narrow, by our tests."], "values": {"filled_shells": {"Sc 3d": {"electrons_per_atom": 1.1, "centre_eV": -3.28, "lower_mark_eV": -6.1, "upper_mark_eV": -1.2}, "Te 5s": {"electrons_per_atom": 1.4, "centre_eV": -8.05, "lower_mark_eV": -10.9, "upper_mark_eV": -0.7}, "Te 5p": {"electrons_per_atom": 1.9, "centre_eV": -4.4, "lower_mark_eV": -6.4, "upper_mark_eV": -1.1}, "O 2p": {"electrons_per_atom": 5.0, "centre_eV": -2.84, "lower_mark_eV": -6.2, "upper_mark_eV": -1.0}}, "shares_within_0.3_eV_of_the_valence_band_top_percent": {"O 2p": 64, "Te 5s": 15, "Te 5p": 15, "Sc 3d": 2, "the rest": 3}, "shares_within_0.3_eV_of_the_conduction_band_bottom_percent": {"Te 5p": 55, "O 2p": 17, "Sc 3d": 13, "Te 5s": 1, "the rest": 14}, "shares_of_the_highest_filled_state_percent": {"O 2p": 66, "Te 5s": 16, "Te 5p": 14, "Sc 3d": 2, "the rest": 3}, "shares_of_the_lowest_empty_state_percent": {"Te 5p": 58, "O 2p": 14, "Sc 3d": 13, "Te 5s": 1, "the rest": 14}}, "structure": {"cell": {"a": 6.598, "b": 8.531, "c": 10.371, "alpha": 86.46, "beta": 86.27, "gamma": 74.06}, "sites": [["Sc", "2i", 0.0105, 0.2548, 0.2463], ["Sc", "2i", 0.4478, 0.9563, 0.8093], ["Te", "2i", 0.1432, 0.86, 0.0991], ["Te", "2i", 0.1648, 0.2983, 0.6374], ["Te", "2i", 0.2657, 0.8984, 0.478], ["Te", "2i", 0.2888, 0.3813, 0.9745], ["Te", "2i", 0.4545, 0.4114, 0.2992], ["O", "2i", 0.0256, 0.8543, 0.5666], ["O", "2i", 0.0471, 0.3286, 0.0509], ["O", "2i", 0.0673, 0.7721, 0.2827], ["O", "2i", 0.0785, 0.5126, 0.6962], ["O", "2i", 0.1422, 0.0022, 0.9111], ["O", "2i", 0.2301, 0.0171, 0.1844], ["O", "2i", 0.3051, 0.7309, 0.7784], ["O", "2i", 0.3192, 0.2444, 0.2915], ["O", "2i", 0.3367, 0.0072, 0.6148], ["O", "2i", 0.3543, 0.2178, 0.7703], ["O", "2i", 0.3504, 0.4932, 0.1171], ["O", "2i", 0.449, 0.6854, 0.5193], ["O", "2i", 0.4794, 0.1763, 0.0152]], "relaxed_in": "r²SCAN+rVV10", "starting_structure": "a calculated one from the Materials Project"}, "ground_state": {"method": "r²SCAN+rVV10", "program": "our DFT code", "energy_above_hull_meV_per_atom": 0, "magnetic_order": "none"}, "run_times": {"this_property": ["Our DFT code, r²SCAN+rVV10 single point with density of states (40 atoms, 36 k-points, 378-point k-mesh for the density of states): 2.1 min on 16 vCPUs (AMD EPYC)."]}}